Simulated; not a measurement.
{"formula": "YMoSi", "space_group": "Pnma", "property": "Bader charges", "method": {"name": "r²SCAN, with Bader's analysis of the density", "program": "our DFT code", "known_error": "In our tests on over 100 crystals, our DFT code's and VASP's mean charges of an element differed by 0.01 e in the median, and by about 0.3 e at most, in perchlorates, where our DFT code's match a calculation with all the electrons."}, "notes": ["A Bader charge is not an oxidation state: in a salt it's usually smaller, and in an alloy it also counts how the atoms share the space.", "Our own script averages the atoms' charges, and gives any maximum of the density on a bond between two like atoms of a non-metal or metalloid to those atoms.", "Electrons between the atoms, as in an electride, count as an atom's unless the density has a maximum there."], "structure": {"cell": {"a": 7.281, "b": 3.718, "c": 8.49}, "sites": [["Y", "4c", 0.0428, 0.25, 0.1663], ["Mo", "4c", 0.1185, 0.25, 0.5521], ["Si", "4c", 0.2648, 0.25, 0.8665]], "relaxed_in": "r²SCAN", "starting_structure": "a calculated one from the Alexandria database"}, "values": {"mean_charges_e": {"Y": 1.56, "Mo": -0.18, "Si": -1.38}, "mean_basin_volumes_Å3": {"Y": 15.1, "Mo": 20.3, "Si": 22.1}}, "ground_state": {"method": "r²SCAN", "program": "our DFT code", "energy_above_hull_meV_per_atom": 45, "magnetic_order": "none"}, "run_times": {"this_property": ["Our DFT code, r²SCAN single point with Bader charges (12 atoms, 396 k-points): 13 s on 16 vCPUs (AMD EPYC)."]}}